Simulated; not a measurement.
{"series": "Exchange of Cp in MCp2Cl2 with HF, in the gas", "what_changes": "the central atom, M", "about": "These values are gathered from the members' own records, and the series may have further members that aren't given here. A pair of members is compared in the methods that have both. The methods disagree on it if two put it in opposite orders, each by more than any stated margin, and it's otherwise too close to tell if one is within that margin. Signs are counted likewise. A percentage is null where the mean size is within the margin. Agreement between methods doesn't show that they're right.", "quantities": [{"quantity": "the reaction's enthalpy at 298 K, in kJ/mol", "methods_and_checks": ["Single points, in Gaussian bases, on PBE0-D3(BJ) structures, with shared vibrational and spin–orbit terms. CCSD(T) is in a triple-zeta basis, with MP2's correction to quadruple zeta. A member may never have been made. The check that follows covers only the members that are marked as within it. On 30 measured exchange enthalpies (nearly all the mean, per ligand, of replacing all of a centre's halides, methyls or hydrides with HF or water), ωB97M-V is off by a mean of 5 kJ/mol (11%), and passes the marks that were set beforehand."], "members": [{"member": "TiCp2Cl2", "ωB97M-V": -48.2, "PBE0-D3(BJ)": -43.8, "r²SCAN-D4": -62.4, "ωB97M(2)": -23.0, "CCSD(T)": -25.1}, {"member": "ZrCp2Cl2", "ωB97M-V": -15.8, "PBE0-D3(BJ)": -12.6, "r²SCAN-D4": -29.6, "ωB97M(2)": -6.2, "CCSD(T)": -5.4}, {"member": "HfCp2Cl2", "ωB97M-V": -29.8, "PBE0-D3(BJ)": -28.5, "r²SCAN-D4": -47.2, "ωB97M(2)": -16.1, "CCSD(T)": -32.9}], "agreement": {"margin": 4.0, "all methods": {"on_each_member's_sign": {"agree": 3, "disagree": 0}, "on_each_pair's_order": {"agree": 2, "disagree": 1}}, "PBE0-D3(BJ) against ωB97M-V": {"on_each_member's_sign": {"agree": 3, "disagree": 0}, "on_each_pair's_order": {"agree": 3, "disagree": 0}, "mean_difference": 2.97, "mean_absolute_difference_as_percent_of_the_mean_size": 9.5, "mean_absolute_difference_in_changes_between_members_as_percent_of_their_mean_size": 9.6}, "r²SCAN-D4 against ωB97M-V": {"on_each_member's_sign": {"agree": 3, "disagree": 0}, "on_each_pair's_order": {"agree": 3, "disagree": 0}, "mean_difference": -15.1, "mean_absolute_difference_as_percent_of_the_mean_size": 48.4, "mean_absolute_difference_in_changes_between_members_as_percent_of_their_mean_size": 11.1}, "ωB97M(2) against ωB97M-V": {"on_each_member's_sign": {"agree": 3, "disagree": 0}, "on_each_pair's_order": {"agree": 3, "disagree": 0}, "mean_difference": 16.2, "mean_absolute_difference_as_percent_of_the_mean_size": 51.7, "mean_absolute_difference_in_changes_between_members_as_percent_of_their_mean_size": 48.1}, "CCSD(T) against ωB97M-V": {"on_each_member's_sign": {"agree": 3, "disagree": 0}, "on_each_pair's_order": {"agree": 2, "disagree": 1}, "mean_difference": 10.1, "mean_absolute_difference_as_percent_of_the_mean_size": 39.0, "mean_absolute_difference_in_changes_between_members_as_percent_of_their_mean_size": 80.9}}}, {"quantity": "the saddle point's enthalpy over the separate reactants at 298 K, in kJ/mol", "methods_and_checks": ["Single points, in Gaussian bases, on PBE0-D3(BJ) structures, with shared vibrational and spin–orbit terms. CCSD(T) is in a triple-zeta basis, with MP2's correction to quadruple zeta. A member may never have been made. The check that follows covers only the members that are marked as within it. A check on 9 measured activation energies (of β-hydride elimination from alkyls of B, Al and Ga, and of the decay of SiH4, Si2H6 and GeH4) missed its marks, as only 5 gave a saddle in PBE0. With ωB97M-V added for such saddles, 9 of the same cases give one, and ωB97M-V is off by a mean of 10 kJ/mol (6.3%), and most on Si2H6, whose saddle lies under its products. Its changes between like molecules are 83% off, and too few are clear for a verdict. Any complex of the two reactants isn't calculated here. Where a Lewis acid meets a base such as NH3 or H2O, the barrier from their complex can be higher by 100 kJ/mol or more."], "members": [{"member": "TiCp2Cl2", "ωB97M-V": 132.1, "PBE0-D3(BJ)": 120.7, "r²SCAN-D4": 95.4, "ωB97M(2)": 144.5, "CCSD(T)": 147.0}, {"member": "ZrCp2Cl2", "ωB97M-V": 89.1, "PBE0-D3(BJ)": 83.2, "r²SCAN-D4": 61.3, "ωB97M(2)": 97.6, "CCSD(T)": 101.5}, {"member": "HfCp2Cl2", "ωB97M-V": 86.4, "PBE0-D3(BJ)": 80.2, "r²SCAN-D4": 59.7, "ωB97M(2)": 96.9, "CCSD(T)": 93.0}], "agreement": {"margin": 4.0, "all methods": {"on_each_member's_sign": {"agree": 3, "disagree": 0}, "on_each_pair's_order": {"agree": 2, "disagree": 0, "too_close_to_tell": 1}}, "PBE0-D3(BJ) against ωB97M-V": {"on_each_member's_sign": {"agree": 3, "disagree": 0}, "on_each_pair's_order": {"agree": 2, "disagree": 0, "too_close_to_tell": 1}, "mean_difference": -7.83, "mean_absolute_difference_as_percent_of_the_mean_size": 7.6, "mean_absolute_difference_in_changes_between_members_as_percent_of_their_mean_size": 12.0}, "r²SCAN-D4 against ωB97M-V": {"on_each_member's_sign": {"agree": 3, "disagree": 0}, "on_each_pair's_order": {"agree": 2, "disagree": 0, "too_close_to_tell": 1}, "mean_difference": -30.4, "mean_absolute_difference_as_percent_of_the_mean_size": 29.6, "mean_absolute_difference_in_changes_between_members_as_percent_of_their_mean_size": 21.9}, "ωB97M(2) against ωB97M-V": {"on_each_member's_sign": {"agree": 3, "disagree": 0}, "on_each_pair's_order": {"agree": 2, "disagree": 0, "too_close_to_tell": 1}, "mean_difference": 10.5, "mean_absolute_difference_as_percent_of_the_mean_size": 10.2, "mean_absolute_difference_in_changes_between_members_as_percent_of_their_mean_size": 8.5}, "CCSD(T) against ωB97M-V": {"on_each_member's_sign": {"agree": 3, "disagree": 0}, "on_each_pair's_order": {"agree": 2, "disagree": 0, "too_close_to_tell": 1}, "mean_difference": 11.3, "mean_absolute_difference_as_percent_of_the_mean_size": 11.0, "mean_absolute_difference_in_changes_between_members_as_percent_of_their_mean_size": 18.2}}}]}